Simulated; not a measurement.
{"formula": "LaSAt", "space_group": "R-3m", "property": "refractive index and optical absorption", "method": {"name": "r²SCAN with spin–orbit coupling, by independent particles, with the shift that would give HSE06's gap without the coupling, and without excitons, local fields or phonons", "program": "dft", "known_error": "In our tests it missed 15 measured gaps of compounds of Tl, Pb or Bi by 0.4 eV on average, mostly too low, and eight refractive indices were 4% too high."}, "notes": ["Each transition is smeared by 0.1 eV, which limits how well an onset is placed.", "Local fields would lower the index and the absorption most for light polarised perpendicular to its layers. In our tests on four layered semiconductors, that index less the one within the layers was 0.2 to 0.6 too high, so a large birefringence may be half the real one, and a small one many times too small or of the wrong sign. r²SCAN misplaces the f levels of La, so the transitions from or to them are unreliable.", "The remaining notes are on the crystal's structure and ground state.", "Nearly all the compounds of At from which the hull is built are copies of like elements' compounds, so a missing competing phase is likelier than usual.", "Spin–orbit coupling, left out unless a result names it, is strong in At. In our r²SCAN tests it raised four astatides' formation energies by 0.2 eV per At atom, lowered KAtF₄'s by as much, and narrowed the astatides' gaps by up to 0.9 eV.", "The gap in r²SCAN+rVV10 is typically 20 to 30% too narrow, by our tests.", "With spin–orbit coupling a gap in r²SCAN+rVV10 is usually too narrow, so it needn't be nearer the real one than the gap without."], "structure": {"cell": {"a": 4.731, "c": 33.71}, "sites": [["La", "6c", 0, 0, 0.1127], ["S", "6c", 0, 0, 0.1983], ["At", "6c", 0, 0, 0.3828]], "relaxed_in": "r²SCAN+rVV10", "starting_structure": "a guess, made by putting other elements into another crystal's structure, with its cell estimated from like compounds, by learned potentials and a fit to DFT's volumes"}, "values": {"refractive_index_at_long_wavelengths": 2.33, "electronic_permittivity": 5.42, "refractive_index_at_589_nm": 2.48, "refractive_index_at_589_nm_by_polarisation": {"across c": 2.49, "along c": 2.45}, "birefringence_at_long_wavelengths": 0.034, "birefringence_at_589_nm": 0.048, "abbe_number": 11, "onset_of_direct_absorption_at_1_per_μm_eV": 3.2, "onset_above_band_gap_eV": 0.53, "onset_of_direct_absorption_at_10_per_μm_eV": 3.42, "direct_absorption_at_589_nm_per_μm": 0, "efficiency_of_an_ideal_solar_cell_0.5_μm_thick_by_direct_absorption_percent": 2.3}, "ground_state": {"method": "r²SCAN+rVV10", "program": "dft", "energy_above_hull_meV_per_atom": 0, "magnetic_order": "none"}, "notes_on_the_results": {"notes": ["Every transition is moved up by 0.54 eV, which without the coupling would make the least direct gap 3.61 eV, as in HSE06. The coupling narrows r²SCAN's least direct gap by 0.43 eV, to 2.64 eV, which the shift makes 3.18 eV. It narrows r²SCAN's band gap by 0.44 eV, and the same change turns the 3.11 eV in HSE06 into 2.67 eV.", "The polarisations' onsets lie close together: their spread, from where one reaches 1 per μm to where all do, is 0.08 eV.", "Up to 10 eV, the mean ε₂, smoothed by 0.1 eV, has peaks of 7.9 at 5.7 eV and 7.6 at 6.5 eV.", "Sunlight (AM1.5G) offers 4.3 mA/cm² above the band gap of 2.67 eV, of which a film 500 nm thick on a mirror, with no reflection at its front, absorbs 1.1 by direct transitions. With only the radiative loss of a perfect absorber with that gap, a film's efficiency would be 2.3%. With so indirect a gap a real film also absorbs with a phonon's help, as silicon does, and could be far more efficient.", "Without the coupling, by the same functional and shift, absorption would reach 1 per μm at 3.67 eV, which is 0.56 eV above its band gap of 3.11 eV; the spread between polarisations would be 0.10 eV; the index at 589 nm would be 2.41; the Abbe number would be 14.1; a film's efficiency would be 0.6%."]}, "run_times": {"this_property": ["r²SCAN single point, 2 runs (6 atoms): 8 s (49 k-points) and 23 s (242 k-points) on 4 vCPUs (Intel Xeon).", "r²SCAN single point with band energies, 2 runs (6 atoms, 49 k-points): 14 s (bands at 25 k-points) and 23 s (bands at 57 k-points) on 4 vCPUs (Intel Xeon).", "HSE06 single point with band energies (6 atoms, 49 k-points, bands at 5 k-points): 16 s on 16 vCPUs (AMD EPYC).", "r²SCAN+SOC single point with band energies (6 atoms, 49 k-points, with a search for the band edges over many further k-points): 1.9 min on 16 vCPUs (Intel Xeon).", "r²SCAN+SOC single point with independent-particle optics (6 atoms, 100 k-points, 6,400-point k-mesh for the optics, 124 empty bands): 27 min on 32 vCPUs (Intel Xeon).", "r²SCAN single point with independent-particle optics (6 atoms, 100 k-points, 6,400-point k-mesh for the optics, 62 empty bands): 2.8 min on 16 vCPUs (Intel Xeon).", "r²SCAN single point with independent-particle optics (6 atoms, 100 k-points, 62 empty bands, k·p interpolation between the k-points): 4.0 min on 4 vCPUs (Intel Xeon).", "Together these used 16 vCPU-hours."]}}